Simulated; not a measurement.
{"formula": "NaSb", "space_group": "P2_1/c", "property": "an insulator's quasiparticle gap, as photoemission measures it", "method": {"name": "G₀W₀, starting from the crystal as relaxed in r²SCAN+rVV10", "program": "dft", "settings": {"start": "PBE"}, "as_run": ["G₀W₀ from PBE, by the DFT code, on the structure that r²SCAN+rVV10 relaxed in the DFT code, with the screening's full dependence on frequency and without spin–orbit coupling or phonons."], "by_quantity": ["band gap, least direct gap: G₀W₀ from PBE"], "in_general": "One step of many-body perturbation theory corrects a starting functional's band edges for screened exchange and correlation. Excitons, phonons and spin–orbit coupling, which usually lower absorption edges, are left out. Started from r²SCAN it averaged 0.1 eV above 24 simple solids' measured gaps, and started from HSE06 0.3, scattering by 0.2. From r²SCAN, shallow filled d levels left gaps too narrow, by 1.4 eV in CuCl and 0.5 in ZnO, probably partly because our basis is incomplete. The DFT code calculates the quasiparticle levels. Our own scripts extrapolate them in plane waves and k-points, interpolate the corrections onto the crystal's denser bands, and for heavy atoms may estimate spin–orbit coupling from its effect in r²SCAN.", "caveats": ["One step of GW depends on its start. From PBE it usually leaves gaps too narrow, most with shallow filled d levels, or where it more than doubles PBE's gap."]}, "notes": ["G₀W₀ from PBE, by the DFT code, on the structure that r²SCAN+rVV10 relaxed in the DFT code, with the screening's full dependence on frequency and without spin–orbit coupling or phonons."], "caution": "Some of these results are doubtful; see the notes after them.", "values": {"band_gap_by_G₀W₀_from_PBE_in_eV": 0.9, "least_direct_gap_by_G₀W₀_from_PBE_in_eV": 1.08, "excess_of_the_least_direct_gap_over_the_band_gap_by_G₀W₀_from_PBE_in_eV": 0.18}, "structure": {"cell": {"a": 6.731, "b": 6.299, "c": 12.37, "beta": 117.12}, "sites": [["Na", "4e", 0.23, 0.0999, 0.3263], ["Na", "4e", 0.233, 0.6625, 0.5404], ["Sb", "4e", 0.2911, 0.1617, 0.6036], ["Sb", "4e", 0.3049, 0.598, 0.2966]], "relaxed_in": "r²SCAN+rVV10", "starting_structure": "a measured one from the Crystallography Open Database"}, "notes_on_the_results": {"notes": ["Band gap by G₀W₀: 0.90 eV, indirect, from a point near k = (0.5, 0.4, 0) to a point near k = (0.26, 0, −0.06). The least direct gap is 1.08 eV, at a point near k = (0.5, 0.4, 0). Here k is in the reciprocal axes of the conventional cell.", "In PBE, G₀W₀'s two edge states lie 0.44 eV apart. With bare exact exchange in place of PBE's exchange and correlation they would lie 4.7 eV apart, so screening takes back 3.8 eV. The quasiparticles' weights Z are 0.72 at the top and 0.74 at the bottom.", "Convergence: 16 k-points, with the screening and the empty bands cut off at 100 eV, give an unconverged 0.87 eV. Extrapolating the mesh, from 4 and 16 points, changes that by +0.01 eV. Extrapolating the basis, by runs with harder PAW files and cutoffs of up to 260 eV on a coarser mesh, and by a remainder that is fitted to higher cutoffs in small cells, changes it by +0.03 eV. An edge lies between the mesh's points, where the correction is interpolated. The numerical error is about ±0.07 eV, mostly from the basis.", "Spin–orbit coupling changes r²SCAN's gap by under 0.02 eV."], "on_the_method": {"caveats": ["An edge lies between the mesh's points, where the correction is interpolated. The numerical error is about ±0.07 eV, mostly from the basis."], "uncertainty_of_the_calculation": {"band gap": "0.07 eV"}}}, "run_times": {"this_calculation": ["G₀W₀@PBE quasiparticle energies with their ground state, 3 runs (16 atoms): from 2.5 min (2 k-points, 1,156 bands, 100 eV screening cutoff) to 9.2 min (2 k-points, 1,260 bands, 105 eV screening cutoff) on 4 vCPUs (AMD EPYC), summing to 17 min.", "G₀W₀@PBE quasiparticle energies with their ground state, 2 runs (16 atoms): 6.8 min (2 k-points, 2,367 bands, 165 eV screening cutoff) and 19 min (16 k-points, 1,156 bands, 100 eV screening cutoff) on 16 vCPUs (Intel Xeon).", "G₀W₀@PBE quasiparticle energies with their ground state (16 atoms, 2 k-points, 4,564 bands, 260 eV screening cutoff): 11 min on 60 vCPUs (AMD EPYC).", "r²SCAN+rVV10 single point with band energies (16 atoms, 48 k-points, bands at 3 k-points): 20 s on 4 vCPUs (Intel Xeon 6975P-C).", "r²SCAN single point, 2 runs (16 atoms): 22 s (24 k-points) and 28 s (90 k-points) on 4 vCPUs.", "r²SCAN single point with band energies, 5 runs (16 atoms, 48 k-points): from 12 s (bands at 10 k-points) to 1.9 min (bands at 65 k-points) on 4 vCPUs, summing to 4.6 min.", "r²SCAN+SOC single point with band energies (16 atoms, 36 k-points, with a search for the band edges over many further k-points): 3 s on one H100 GPU.", "Together these used 20 vCPU-hours and 3 s of an H100."]}}